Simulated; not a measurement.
{"formula": "CsNpOsO6", "space_group": "Imma", "property": "refractive index and optical absorption", "method": {"name": "r²SCAN by independent particles, moved to HSE06's gap, without excitons, local fields, phonons or spin–orbit coupling", "program": "dft", "known_error": "We have no test on magnets, and in our tests on 54 other crystals with direct gaps over 1.2 eV, it missed the refractive index measured below the gap by 3% on average."}, "notes": ["Spin–orbit coupling, which is left out, splits a partly filled f shell, and may change the gap and this spectrum markedly.", "The onsets share the error of HSE06's gap. We have no test on such magnets, and in our tests on four magnetic dioxides of actinides HSE06 missed the measured gap by 0.3 eV on average.", "Coordinates of k are in the reciprocal axes of the conventional cell.", "The remaining notes are on the crystal's structure and ground state.", "A partly filled 5f shell has several states in r²SCAN, and a calculation can end in one that is up to 0.1 eV per atom above the lowest, with another gap and another ranking of the magnetic orders.", "The ground state's moments on neptunium are the spins alone, without the orbital moments that spin–orbit coupling brings. The real moments on neptunium, and their order, may be quite different, or they may vanish.", "r²SCAN puts the filled 5f levels of neptunium too high and the empty ones too low, so the real gap may be much wider than r²SCAN's, as it was by 1.5 to 2 eV in our tests of three dioxides.", "The ground state's two gaps alone don't show whether spin–orbit coupling has inverted the bands.", "With spin–orbit coupling a gap in r²SCAN is usually too narrow, unless the bands are inverted, so it needn't be nearer the real one than the gap without.", "The magnetic orders were compared without spin–orbit coupling, which is strong on Os, and can change which is lowest.", "r²SCAN can choose the wrong magnetic order, or give one to a crystal that really has none."], "caution": "Some of these results are doubtful; see the notes after them.", "values": {"refractive_index_at_long_wavelengths": 2.73, "electronic_permittivity": 7.6, "refractive_index_at_589_nm": 3.3, "refractive_index_at_589_nm_by_polarisation": {"along a": 4.06, "along b": 2.85, "along c": 2.99}, "birefringence_at_long_wavelengths": 0.835, "birefringence_at_589_nm": 1.182, "abbe_number": null, "onset_of_direct_absorption_at_1_per_μm_eV": 1.6, "onset_above_band_gap_eV": 0.12, "onset_of_direct_absorption_at_10_per_μm_eV": 1.81, "direct_absorption_at_589_nm_per_μm": 22, "efficiency_of_an_ideal_solar_cell_0.5_μm_thick_by_direct_absorption_percent": 27.2}, "structure": {"cell": {"a": 7.284, "b": 7.768, "c": 10.551}, "sites": [["Cs", "4e", 0, 0.25, 0.6105], ["Np", "4a", 0, 0, 0], ["Os", "4c", 0.25, 0.25, 0.25], ["O", "4e", 0, 0.25, 0.2945], ["O", "4e", 0, 0.25, 0.9238], ["O", "16j", 0.2037, 0.0722, 0.1238]], "relaxed_in": "r²SCAN", "starting_structure": "a calculated one from the Alexandria database"}, "ground_state": {"method": "r²SCAN", "program": "dft", "energy_above_hull_meV_per_atom": 0, "magnetic_order": "antiferromagnetic"}, "notes_on_the_results": {"notes": ["Every transition is moved up by 1.04 eV, which makes the least direct gap 1.52 eV, as in HSE06. The band gap in HSE06 is 1.48 eV, and without phonons nothing is absorbed between the two.", "The transition across r²SCAN's least direct gap, at the zone-boundary point k = (0.5, 0, 0.5), is forbidden or nearly so: its Kane energy 2|p|²/m is under 0.01 eV. No transition at that point up to 3.0 eV higher has a mean Kane energy of 1 eV.", "Some polarisation reaches 1 per μm at 1.56 eV, and at 1.76 eV all of them do, a spread of 0.20 eV. By axis, it is first reached at 1.56 eV along a, 1.63 eV along b and 1.76 eV along c. In between, the strongest absorption falls back to 1.7 per μm, at 1.72 eV.", "Up to 9 eV, the mean ε₂, smoothed by 0.1 eV, has peaks of 10 at 2.5 eV and 4.8 at 4.2 eV.", "Light of 589 nm lies above the direct gap, so the index there is the real part of a complex one, which we haven't tested and which can change fast with the wavelength. The mean index doesn't rise from 656 nm to 486, where it is 3.53 and 2.81, so it has no Abbe number.", "The mean indices, the absorption, its onsets and the efficiency are from n and k averaged over the three principal polarisations, whose permittivities are the eigenvalues of the complex tensor. The electronic permittivity is the mean of those eigenvalues in the static limit, and so needn't be the mean index squared. At 589 nm the three polarisations have indices of 2.85, 2.99 and 4.05, and coefficients 4πk/λ of 4.4, 6.7 and 56 per μm. Where the polarisations differ much, a real film or powder can be far from their mean, depending on its grains' size and orientation.", "Sunlight (AM1.5G) offers 29.7 mA/cm² above the band gap of 1.48 eV, of which a film 500 nm thick on a mirror, with no reflection at its front, absorbs 25.1. With only the radiative loss of a perfect absorber with that gap, a film's efficiency would be 27.2%. That is as uncertain as the absorption near the edge.", "The shift exceeds the gap that it corrects, so the strength of the absorption near the edge is uncertain. Where that absorption is strong, the index is uncertain too, even at long wavelengths. In a magnet one shift for all transitions is crude, and those within an ion's own shell, which colour many such crystals, are missing. Its magnetic order, with its orbitals, has less symmetry than the given structure, and so adds to any difference between polarisations. Domains, or warmth, would average that part out. With Np, spin–orbit coupling could lower the edge by anything from almost nothing to about 1.2 eV, and no value from this spectrum is corrected for that. If p, d or f levels of Np and Os form a band edge, spin–orbit coupling mixes them, which can brighten a weak or forbidden transition, though not one that parity forbids, and can shrink the spread between polarisations. r²SCAN misplaces the f levels of Np, so the transitions from or to them are unreliable.", "The order of its spins splits polarisations that the given structure makes alike, so the spread of the onsets is unsure, and the birefringence may owe something to that order.", "HSE06 can hold up moments and open a false gap in a compound of a 4d or 5d metal that is really a metal, as many ruthenates and molybdates are.", "The remaining notes are on the crystal's structure and ground state.", "In its magnetic order, a distortion shifts atoms by up to 0.01 Å, which is averaged out in the structure that is given."]}, "run_times": {"this_property": ["HSE06 single point with band energies, 2 runs (18 atoms, 3×3×3 k-mesh, spin-polarised): 8.7 min (bands at 9 k-points) and 12 min (bands at 7 k-points) on 16 vCPUs (Intel Xeon).", "PBEsol+U single point, 2 runs (18 atoms, 2×2×2 k-mesh, spin-polarised): 12 to 20 s each on 4 vCPUs.", "PBEsol+U search for the lowest filling of the orbitals (18 atoms, 2×2×2 k-mesh, spin-polarised, light settings): 60 s on 4 vCPUs (Intel Xeon).", "r²SCAN single point with independent-particle optics, 2 runs (18 atoms, 144 k-points, spin-polarised): 2.7 min (1 k-point for the optics, 56 empty bands) and 25 min (95 empty bands, k·p interpolation between the k-points) on 16 vCPUs.", "Together these used 13 vCPU-hours."]}}